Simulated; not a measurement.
{"formula": "CuCoIrO6", "space_group": "P31c", "property": "magnetic ground state among collinear orders", "method": {"name": "r²SCAN+U (U = 2.3 eV on Co)", "program": "The DFT code, and the DFT code for spin–orbit coupling, in r²SCAN's locally collinear form", "known_error": "On oxides and halides with a U in our tests, it told rightly whether a magnet has a net moment or is an antiferromagnet in 158 of 184, missed measured ordered moments by 0.3 μB on average, and gave an order to 10 of 11 that really have none. Its competing phases and elements may have used any of our builds. Put on one zero, their energies agreed within 0.13 meV per atom in nine of ten, but about one magnetic run in fifty ended in another state."}, "notes": ["The moments are spins alone, and a site's is that within a sphere whose radius is about 0.4 of its atom's shortest bond. That holds only a third to three quarters of a 4d or 5d ion's spin.", "A label such as O2 counts that element's sites, in the structure's order.", "The values with spin–orbit coupling rest on a further run, with no atom moved and the spins started along c. All the others leave it out.", "r²SCAN binds monovalent Cu in oxides too weakly against divalent Cu and the metal, by about 0.1 eV for each Cu atom in our test against measurement. So it makes Cu₂O unstable against CuO and Cu, though the real one is stable.", "The ground state's two gaps alone don't show whether spin–orbit coupling has inverted the bands.", "With spin–orbit coupling a gap in r²SCAN+U is usually too narrow, unless the bands are inverted, so it needn't be nearer the real one than the gap without.", "The magnetic orders were compared without spin–orbit coupling, which is strong on Ir, and can change which is lowest."], "caution": "Some of these results are doubtful; see the notes after them.", "values": {"magnetic_order": "antiferromagnetic", "kind_of_order_is_decided_in_this_method": true, "net_moment_μB_per_formula_unit": 0.0, "site_moments_μB": {"Cu": [0.79, -0.79], "Co": [0.08, -0.08], "Ir": [0.71, -0.71], "O2": [0.34, -0.34], "O1": [0.12, -0.12]}, "with_spin_orbit": {"sizes_of_spin_moments_μB": {"Cu": 0.8, "Ir": 0.65, "O": {"from": 0.13, "to": 0.33}}}, "without_it_on_the_same_k_points": {"sizes_of_spin_moments_μB": {"Cu": 0.8, "Ir": 0.73, "O": {"from": 0.12, "to": 0.35}}}, "list_of_orders": [{"order": "the ground state's order (spins opposed in half of the Cu–Ir pairs at 3.53 Å and all of the Ir–Ir pairs at 5.10 Å)", "energy_meV_per_magnetic_atom": -2.0}, {"order": "spins opposed in half of the Cu–Ir pairs at 3.53 Å and none of the Ir–Ir pairs at 5.10 Å (0.4 μB on Ir)", "energy_meV_per_magnetic_atom": 0}, {"order": "spins opposed in all of the Co–Ir pairs at 2.82 Å, all of the Co–Cu pairs at 3.52 Å, half of the Cu–Ir pairs at 3.53 Å and all of the Ir–Ir pairs at 5.10 Å (1.2 μB on only half of the Co and 0.5 μB on Ir)", "energy_meV_per_magnetic_atom": 73}, {"order": "Co and Ir opposed to Cu (spins opposed in none of the Co–Ir pairs at 2.82 Å, all of the Co–Cu pairs at 3.52 Å, all of the Cu–Ir pairs at 3.53 Å and none of the Ir–Ir pairs at 5.10 Å) (0.6 μB on Cu and 1.3 μB on Co)", "energy_meV_per_magnetic_atom": 154}, {"order": "Co opposed to Cu (spins opposed in all of the Co–Ir pairs at 2.82 Å, all of the Co–Cu pairs at 3.52 Å, none of the Cu–Ir pairs at 3.53 Å and none of the Ir–Ir pairs at 5.10 Å) (0.6 μB on Cu, 1.2 μB on Co and 0.3 μB on Ir)", "energy_meV_per_magnetic_atom": 164}]}, "structure": {"cell": {"a": 4.893, "c": 8.507}, "sites": [["Cu", "2a", 0, 0, 0], ["Co", "2b", "1/3", "2/3", 0.2351], ["Ir", "2b", "1/3", "2/3", 0.7406], ["O", "6c", 0.0047, 0.3589, 0.1117], ["O", "6c", 0.0056, 0.6553, 0.3562]], "relaxed_in": "r²SCAN+U (U = 2.3 eV on Co)", "starting_structure": "a calculated one from the Alexandria database"}, "ground_state": {"method": "r²SCAN+U", "program": "The DFT code, and the DFT code for spin–orbit coupling, in r²SCAN's locally collinear form", "energy_above_hull_meV_per_atom": 104}, "notes_on_the_results": {"notes": ["By their coarse meshes of k-points, the list's energies can be several meV off.", "The crystal's relaxation began in space group P-31c with 18 atoms in the primitive cell, and didn't keep that symmetry.", "One compound that might be among its lowest competing phases, Cu₅Co₁₉O₃₂ (structure by analogy, space group R3m, with 56 atoms in its primitive cell), went uncalculated, so the energy above the hull may be too low.", "Spins are opposed in all of the Cu–Ir pairs at 3.49 Å and in none at 3.58 Å. The spins form (001) layers 2.0 to 2.2 Å apart, two up and two down.", "This is the lowest state found from 37 collinear starts. The list's distances and energies, per Cu or Ir atom, are from rougher runs with fewer k-points, on the structure relaxed from parallel spins. With the two compared states relaxed and with the full k-points, this state lies 34 meV per Cu or Ir atom below the state that parallel spins led to. Some spins of a parallel start turned over by themselves, so there is no relaxed parallel state to compare with. One of the rougher runs did end with its spins parallel (0.5 μB on Cu, 1.1 μB on Co and 0.4 μB on Ir), at +182 on the list's scale. The list leaves out further states, from +74 up.", "This order ends lower than in the list, after a relaxation that shifts atoms by up to 0.11 Å.", "A run that starts from free atoms' orbitals, with high parallel spins, ends instead in a metal. That lies 40 meV per atom above the lowest state that a search of the orbitals finds, with both on a starting guess that a learned potential had relaxed and DFT hadn't.", "The crystal has moments on Cu and Ir, which have no U, and in our tests on such compounds so narrow a gap in r²SCAN+U was typically a seventh of HSE06's.", "That build's U acts on slightly different orbitals, and its runs started from the ground state's moments, but not from its filling of the orbitals. The two runs' gaps are 0.09 eV with the coupling and 0.26 eV without it. The gap with the coupling is given as it stands, so its difference from the ground state's own gap includes the change of PAW data.", "With spin–orbit coupling, Ir's spin density can point many ways within each atom, and r²SCAN has no unique form for that. The run with it takes the locally collinear form, which follows the spin's direction at each point. The gap and Ir's spin can depend strongly on that choice, and on the code. The projected form, which is the DFT code's default and takes only the spin along one axis, tends to give narrower gaps, and the multicollinear form wider ones. None is known to be the most accurate.", "The integral of the spin density's size, whatever its direction, is 3.79 μB per formula unit with the coupling and 3.97 without it."]}}